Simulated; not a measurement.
{"material": "amorphous Lu₀.₉Hf₀.₁O₁.₅₅ on GaN", "family": "amorphous insulators on GaN and silicon carbide", "design": {"channel": "GaN", "host": "Lu", "guest": "Hf", "share": 0.1, "nitrogen": 0}, "what": "one periodic stack of partly crystallised Lu₀.₉Hf₀.₁O₁.₅₅ and GaN(0001), with two interfaces", "formula": "Ga120Hf4Lu36H18N120O71", "method": "Quenched from the melt with the learned potential PET-MAD, and partly relaxed in r²SCAN with the channel's inner planes held. The barriers use this stack's line-up, HSE06 edges for the channel, and dielectric-dependent PBE0 edges for the vibrating glass. The channel is two mirrored halves, whose backs are capped with hydrogen and face each other across a gap.", "check_against_measurements": {"summary": "Barriers for holes were compared with 18 photoemission values from three groups, mostly of simple oxides on GaN. A change of insulator within one group's values was 0.63 eV off, against 1.03 eV for predicting no change, but among the metal oxides alone it was hardly better than predicting no change. Barriers for electrons failed the same check (1.6 eV off, no better than no change), and oxynitrides, the interface's own dipole and the other properties are unchecked.", "properties": {"barrier for holes": {"bar": "missed, with an error in a change of 0.63 eV, where 0.5 was allowed and predicting no change gives 1.03", "least_change_taken_as_resolved": "0.65 eV"}}, "failed": {"barrier for electrons": "an error in a change of 1.63 eV, against a bar of 0.50 and 1.60 for predicting no change"}}, "known_limit": "Against 12 measured cases on GaN and SiC, ten of this method's conduction edges were within about 0.8 eV, as often high as low. MgO's was about 3 eV too low, and that of an oxide of Al and Ti 1.5 eV too high. So a change in the barrier for electrons between insulators was no better than predicting none.", "caveats": ["By our own rule, a cell is partly crystallised if its cations' strongest Bragg peak is over half a perfect crystal's. Glassy ones have 0.15 to 0.4 of it, and some lie between.", "The hybrid's gaps of these glasses can miss those of real films by about 2 eV either way. Silica's is 9.9 eV against a measured 8.9 (Afanas'ev and Stesmans, 2000), and MgO's barriers on GaN are 2.3 eV for holes and 0.1 for electrons, against a measured 1.2 and 2.8 (Supardan and colleagues, 2019)."], "quench_ps": 13.8, "partly_crystallised": true, "strongest_bragg_peak_of_the_cations": 0.523, "barriers_ev": {"electrons": 1.389, "holes": 1.279}, "r2scan_gap_at_one_k_point_ev": 2.112, "largest_force_left_ev_angstrom": 0.032, "structure_from_learned_potential": {"lattice_angstrom": [[9.567, 5.524, 0.0], [-9.567, 5.524, 0.0], [0.0, 0.0, 45.026]], "sites_fractional": [["Ga", 0.9944, 0.5008, 0.6235], ["Ga", 0.1672, 0.8356, 0.6199], ["Ga", 0.0019, 0.0041, 0.6216], ["Ga", 0.1621, 0.3392, 0.6236], ["Ga", 0.3332, 0.6727, 0.6228], ["Ga", 0.333, 0.1728, 0.6233], ["Ga", 0.4974, 0.5059, 0.6237], ["Ga", 0.6674, 0.8394, 0.6204], ["Ga", 0.4987, 0.0059, 0.6226], ["Ga", 0.6657, 0.338, 0.624], ["Ga", 0.8308, 0.6703, 0.6228], ["Ga", 0.8307, 0.1712, 0.6203], ["N", 0.164, 0.6658, 0.6085], ["N", 0.3322, 0.006, 0.6081], ["N", 0.166, 0.1729, 0.6092], ["N", 0.3315, 0.505, 0.6092], ["N", 0.4983, 0.8387, 0.6084], ["N", 0.5008, 0.3401, 0.6093], ["N", 0.6648, 0.67, 0.6085], ["N", 0.8363, 0.0054, 0.6077], ["N", 0.6632, 0.1716, 0.6084], ["N", 0.8303, 0.5034, 0.609], ["N", 0.9986, 0.8357, 0.6084], ["N", 0.9977, 0.3372, 0.608], ["Ga", 0.1661, 0.6655, 0.5652], ["Ga", 0.3336, 0.0014, 0.565], ["Ga", 0.1671, 0.1679, 0.5656], ["Ga", 0.3333, 0.5005, 0.5657], ["Ga", 0.4993, 0.8338, 0.5651], ["Ga", 0.5006, 0.3344, 0.5659], ["Ga", 0.6662, 0.6663, 0.5653], ["Ga", 0.8341, 0.0007, 0.5647], ["Ga", 0.6658, 0.1676, 0.5651], ["Ga", 0.8329, 0.5, 0.5657], ["Ga", 0.9993, 0.8333, 0.565], ["Ga", 0.0005, 0.3343, 0.5651], ["N", 0.0, 0.5, 0.5512], ["N", 0.1667, 0.8333, 0.5512], ["N", 0.0, 0.0, 0.5512], ["N", 0.1667, 0.3333, 0.5512], ["N", 0.3333, 0.6667, 0.5512], ["N", 0.3333, 0.1667, 0.5512], ["N", 0.5, 0.5, 0.5512], ["N", 0.6667, 0.8333, 0.5512], ["N", 0.5, 0.0, 0.5512], ["N", 0.6667, 0.3333, 0.5512], ["N", 0.8333, 0.6667, 0.5512], ["N", 0.8333, 0.1667, 0.5512], ["Ga", 0.0, 0.5, 0.5078], ["Ga", 0.1667, 0.8333, 0.5078], ["Ga", 0.0, 0.0, 0.5078], ["Ga", 0.1667, 0.3333, 0.5078], ["Ga", 0.3333, 0.6667, 0.5078], ["Ga", 0.3333, 0.1667, 0.5078], ["Ga", 0.5, 0.5, 0.5078], ["Ga", 0.6667, 0.8333, 0.5078], ["Ga", 0.5, 0.0, 0.5078], ["Ga", 0.6667, 0.3333, 0.5078], ["Ga", 0.8333, 0.6667, 0.5078], ["Ga", 0.8333, 0.1667, 0.5078], ["N", 0.1667, 0.6667, 0.4936], ["N", 0.3333, 1.0, 0.4936], ["N", 0.1667, 0.1667, 0.4936], ["N", 0.3333, 0.5, 0.4936], ["N", 0.5, 0.8333, 0.4936], ["N", 0.5, 0.3333, 0.4936], ["N", 0.6667, 0.6667, 0.4936], ["N", 0.8333, 1.0, 0.4936], ["N", 0.6667, 0.1667, 0.4936], ["N", 0.8333, 0.5, 0.4936], ["N", 0.0, 0.8333, 0.4936], ["N", 1.0, 0.3333, 0.4936], ["Ga", 0.1667, 0.6667, 0.4501], ["Ga", 0.3333, 1.0, 0.4501], ["Ga", 0.1667, 0.1667, 0.4501], ["Ga", 0.3333, 0.5, 0.4501], ["Ga", 0.5, 0.8333, 0.4501], ["Ga", 0.5, 0.3333, 0.4501], ["Ga", 0.6667, 0.6667, 0.4501], ["Ga", 0.8333, 1.0, 0.4501], ["Ga", 0.6667, 0.1667, 0.4501], ["Ga", 0.8333, 0.5, 0.4501], ["Ga", 0.0, 0.8333, 0.4501], ["Ga", 1.0, 0.3333, 0.4501], ["N", 0.0, 0.5, 0.4359], ["N", 0.1667, 0.8333, 0.4359], ["N", 0.0, 0.0, 0.4359], ["N", 0.1667, 0.3333, 0.4359], ["N", 0.3333, 0.6667, 0.4359], ["N", 0.3333, 0.1667, 0.4359], ["N", 0.5, 0.5, 0.4359], ["N", 0.6667, 0.8333, 0.4359], ["N", 0.5, 0.0, 0.4359], ["N", 0.6667, 0.3333, 0.4359], ["N", 0.8333, 0.6667, 0.4359], ["N", 0.8333, 0.1667, 0.4359], ["Ga", 0.0, 0.5, 0.3924], ["Ga", 0.1667, 0.8333, 0.3924], ["Ga", 0.0, 0.0, 0.3924], ["Ga", 0.1667, 0.3333, 0.3924], ["Ga", 0.3333, 0.6667, 0.3924], ["Ga", 0.3333, 0.1667, 0.3924], ["Ga", 0.5, 0.5, 0.3924], ["Ga", 0.6667, 0.8333, 0.3924], ["Ga", 0.5, 0.0, 0.3924], ["Ga", 0.6667, 0.3333, 0.3924], ["Ga", 0.8333, 0.6667, 0.3924], ["Ga", 0.8333, 0.1667, 0.3924], ["N", 0.1667, 0.6667, 0.3782], ["N", 0.3333, 1.0, 0.3782], ["N", 0.1667, 0.1667, 0.3782], ["N", 0.3333, 0.5, 0.3782], ["N", 0.5, 0.8333, 0.3782], ["N", 0.5, 0.3333, 0.3782], ["N", 0.6667, 0.6667, 0.3782], ["N", 0.8333, 1.0, 0.3782], ["N", 0.6667, 0.1667, 0.3782], ["N", 0.8333, 0.5, 0.3782], ["N", 0.0, 0.8333, 0.3782], ["N", 1.0, 0.3333, 0.3782], ["H", 0.3333, 1.0, 0.3555], ["H", 0.1667, 0.1667, 0.3555], ["H", 0.3333, 0.5, 0.3555], ["H", 0.5, 0.8333, 0.3555], ["H", 0.6667, 0.6667, 0.3555], ["H", 0.6667, 0.1667, 0.3555], ["H", 0.8333, 0.5, 0.3555], ["H", 0.0, 0.8333, 0.3555], ["H", 1.0, 0.3333, 0.3555], ["Ga", 0.9974, 0.4968, 0.0014], ["Ga", 0.1645, 0.8272, 0.0003], ["Ga", 0.0004, 0.9963, 0.0027], ["Ga", 0.1578, 0.3273, 0.9996], ["Ga", 0.3288, 0.6628, 0.0], ["Ga", 0.3265, 0.1643, 0.9989], ["Ga", 0.4893, 0.4911, 0.0001], ["Ga", 0.6631, 0.8295, 0.9993], ["Ga", 0.497, 0.0021, 0.9991], ["Ga", 0.6669, 0.3332, 0.9995], ["Ga", 0.8317, 0.6629, 0.0006], ["Ga", 0.8292, 0.1627, 0.0002], ["N", 0.1644, 0.6626, 0.0154], ["N", 0.3289, 0.9984, 0.0133], ["N", 0.1654, 0.1662, 0.0153], ["N", 0.3262, 0.4954, 0.0141], ["N", 0.4974, 0.8336, 0.0132], ["N", 0.4974, 0.329, 0.0138], ["N", 0.6606, 0.6607, 0.0133], ["N", 0.8291, 0.9948, 0.0141], ["N", 0.6635, 0.165, 0.0141], ["N", 0.8305, 0.4975, 0.0147], ["N", 0.998, 0.8271, 0.0153], ["N", 0.9949, 0.3289, 0.0149], ["Ga", 0.1666, 0.6663, 0.0581], ["Ga", 0.3329, 0.0001, 0.0571], ["Ga", 0.1675, 0.1674, 0.058], ["Ga", 0.3322, 0.4993, 0.0575], ["Ga", 0.4998, 0.8337, 0.0571], ["Ga", 0.4999, 0.3326, 0.0572], ["Ga", 0.6659, 0.6659, 0.0572], ["Ga", 0.8325, 0.9994, 0.0576], ["Ga", 0.6663, 0.1666, 0.0574], ["Ga", 0.8329, 0.4995, 0.0578], ["Ga", 0.0, 0.8321, 0.0581], ["Ga", 0.9998, 0.3327, 0.0578], ["N", 0.0, 0.5, 0.0719], ["N", 0.1667, 0.8333, 0.0719], ["N", 0.0, 0.0, 0.0719], ["N", 0.1667, 0.3333, 0.0719], ["N", 0.3333, 0.6667, 0.0719], ["N", 0.3333, 0.1667, 0.0719], ["N", 0.5, 0.5, 0.0719], ["N", 0.6667, 0.8333, 0.0719], ["N", 0.5, 0.0, 0.0719], ["N", 0.6667, 0.3333, 0.0719], ["N", 0.8333, 0.6667, 0.0719], ["N", 0.8333, 0.1667, 0.0719], ["Ga", 0.0, 0.5, 0.1154], ["Ga", 0.1667, 0.8333, 0.1154], ["Ga", 0.0, 0.0, 0.1154], ["Ga", 0.1667, 0.3333, 0.1154], ["Ga", 0.3333, 0.6667, 0.1154], ["Ga", 0.3333, 0.1667, 0.1154], ["Ga", 0.5, 0.5, 0.1154], ["Ga", 0.6667, 0.8333, 0.1154], ["Ga", 0.5, 0.0, 0.1154], ["Ga", 0.6667, 0.3333, 0.1154], ["Ga", 0.8333, 0.6667, 0.1154], ["Ga", 0.8333, 0.1667, 0.1154], ["N", 0.1667, 0.6667, 0.1296], ["N", 0.3333, 1.0, 0.1296], ["N", 0.1667, 0.1667, 0.1296], ["N", 0.3333, 0.5, 0.1296], ["N", 0.5, 0.8333, 0.1296], ["N", 0.5, 0.3333, 0.1296], ["N", 0.6667, 0.6667, 0.1296], ["N", 0.8333, 1.0, 0.1296], ["N", 0.6667, 0.1667, 0.1296], ["N", 0.8333, 0.5, 0.1296], ["N", 0.0, 0.8333, 0.1296], ["N", 1.0, 0.3333, 0.1296], ["Ga", 0.1667, 0.6667, 0.173], ["Ga", 0.3333, 1.0, 0.173], ["Ga", 0.1667, 0.1667, 0.173], ["Ga", 0.3333, 0.5, 0.173], ["Ga", 0.5, 0.8333, 0.173], ["Ga", 0.5, 0.3333, 0.173], ["Ga", 0.6667, 0.6667, 0.173], ["Ga", 0.8333, 1.0, 0.173], ["Ga", 0.6667, 0.1667, 0.173], ["Ga", 0.8333, 0.5, 0.173], ["Ga", 0.0, 0.8333, 0.173], ["Ga", 1.0, 0.3333, 0.173], ["N", 0.0, 0.5, 0.1873], ["N", 0.1667, 0.8333, 0.1873], ["N", 0.0, 0.0, 0.1873], ["N", 0.1667, 0.3333, 0.1873], ["N", 0.3333, 0.6667, 0.1873], ["N", 0.3333, 0.1667, 0.1873], ["N", 0.5, 0.5, 0.1873], ["N", 0.6667, 0.8333, 0.1873], ["N", 0.5, 0.0, 0.1873], ["N", 0.6667, 0.3333, 0.1873], ["N", 0.8333, 0.6667, 0.1873], ["N", 0.8333, 0.1667, 0.1873], ["Ga", 0.0, 0.5, 0.2307], ["Ga", 0.1667, 0.8333, 0.2307], ["Ga", 0.0, 0.0, 0.2307], ["Ga", 0.1667, 0.3333, 0.2307], ["Ga", 0.3333, 0.6667, 0.2307], ["Ga", 0.3333, 0.1667, 0.2307], ["Ga", 0.5, 0.5, 0.2307], ["Ga", 0.6667, 0.8333, 0.2307], ["Ga", 0.5, 0.0, 0.2307], ["Ga", 0.6667, 0.3333, 0.2307], ["Ga", 0.8333, 0.6667, 0.2307], ["Ga", 0.8333, 0.1667, 0.2307], ["N", 0.1667, 0.6667, 0.2449], ["N", 0.3333, 1.0, 0.2449], ["N", 0.1667, 0.1667, 0.2449], ["N", 0.3333, 0.5, 0.2449], ["N", 0.5, 0.8333, 0.2449], ["N", 0.5, 0.3333, 0.2449], ["N", 0.6667, 0.6667, 0.2449], ["N", 0.8333, 1.0, 0.2449], ["N", 0.6667, 0.1667, 0.2449], ["N", 0.8333, 0.5, 0.2449], ["N", 0.0, 0.8333, 0.2449], ["N", 1.0, 0.3333, 0.2449], ["H", 0.3333, 1.0, 0.2676], ["H", 0.1667, 0.1667, 0.2676], ["H", 0.3333, 0.5, 0.2676], ["H", 0.5, 0.8333, 0.2676], ["H", 0.6667, 0.6667, 0.2676], ["H", 0.6667, 0.1667, 0.2676], ["H", 0.8333, 0.5, 0.2676], ["H", 0.0, 0.8333, 0.2676], ["H", 1.0, 0.3333, 0.2676], ["O", 0.1715, 0.2041, 0.7278], ["O", 0.4956, 0.0156, 0.9572], ["Lu", 0.0622, 0.3014, 0.7496], ["Lu", 0.0115, 0.8281, 0.6861], ["O", 0.2544, 0.3643, 0.782], ["Lu", 0.6211, 0.3505, 0.8672], ["O", 0.14, 0.2995, 0.9591], ["Lu", 0.378, 0.7959, 0.8631], ["O", 0.2361, 0.3461, 0.8434], ["O", 0.9975, 0.8747, 0.7304], ["O", 0.6217, 0.5511, 0.7752], ["Lu", 0.7057, 0.03, 0.7454], ["O", 0.3433, 0.1974, 0.6634], ["O", 0.7393, 0.8821, 0.7748], ["O", 0.3396, 0.6984, 0.6649], ["O", 0.6433, 0.8077, 0.9578], ["O", 0.0011, 0.431, 0.7244], ["O", 0.978, 0.4836, 0.6639], ["O", 0.4187, 0.6483, 0.8417], ["Lu", 0.3444, 0.7942, 0.7553], ["O", 0.621, 0.6254, 0.8921], ["O", 0.1528, 0.7989, 0.9597], ["O", 0.0376, 0.4285, 0.8425], ["O", 0.3158, 0.0559, 0.8318], ["O", 0.8822, 0.1879, 0.8998], ["Lu", 0.1566, 0.5305, 0.6903], ["O", 0.4583, 0.3251, 0.901], ["Lu", 0.428, 0.5035, 0.7539], ["Lu", 0.4282, 0.4845, 0.8691], ["Lu", 0.6466, 0.6352, 0.939], ["O", 0.8772, 0.8905, 0.9097], ["O", 0.932, 0.7185, 0.7884], ["O", 0.8662, 0.1215, 0.8391], ["Lu", 0.9009, 0.0126, 0.8055], ["O", 0.1695, 0.8286, 0.6609], ["O", 0.5375, 0.9441, 0.8357], ["O", 0.4796, 0.0137, 0.6633], ["Lu", 0.9984, 0.8261, 0.9359], ["Lu", 0.9741, 0.5717, 0.7568], ["O", 0.1354, 0.1843, 0.9061], ["O", 0.8317, 0.6785, 0.6642], ["Lu", 0.7443, 0.5863, 0.8141], ["Lu", 0.2269, 0.5011, 0.8135], ["O", 0.8165, 0.162, 0.661], ["Lu", 0.4894, 0.1784, 0.6923], ["Hf", 0.294, 0.3215, 0.932], ["O", 0.9964, 0.9929, 0.6641], ["O", 0.6553, 0.2101, 0.7258], ["Lu", 0.7342, 0.8251, 0.8765], ["Lu", 0.4892, 0.0802, 0.8079], ["Lu", 0.8489, 0.3244, 0.9326], ["Lu", 0.0154, 0.5876, 0.8677], ["Lu", 0.5662, 0.8033, 0.8066], ["Lu", 0.7864, 0.7468, 0.7484], ["Lu", 0.1335, 0.8702, 0.8135], ["Lu", 0.5315, 0.7236, 0.6921], ["Lu", 0.8325, 0.3142, 0.6938], ["O", 0.6673, 0.3412, 0.6663], ["Lu", 0.309, 0.2398, 0.8139], ["O", 0.1606, 0.3604, 0.6641], ["Lu", 0.7076, 0.1034, 0.8695], ["O", 0.9989, 0.4928, 0.9606], ["O", 0.2412, 0.8883, 0.7757], ["O", 0.8305, 0.1603, 0.9595], ["O", 0.3947, 0.6563, 0.779], ["O", 0.3342, 0.1838, 0.9576], ["O", 0.8123, 0.5277, 0.8538], ["O", 0.7526, 0.7955, 0.8295], ["O", 0.5326, 0.9554, 0.7766], ["O", 0.0458, 0.7117, 0.9054], ["O", 0.6671, 0.228, 0.8351], ["Hf", 0.8475, 0.0219, 0.6833], ["O", 0.1049, 0.048, 0.7953], ["O", 0.5196, 0.4091, 0.8342], ["O", 0.4678, 0.4776, 0.9586], ["O", 0.3081, 0.0043, 0.713], ["O", 0.4869, 0.3487, 0.7174], ["O", 0.3169, 0.7676, 0.9066], ["O", 0.1839, 0.7121, 0.7188], ["O", 0.7934, 0.4234, 0.7855], ["O", 0.5973, 0.8984, 0.891], ["O", 0.6791, 0.8632, 0.6607], ["O", 0.434, 0.2088, 0.7779], ["Lu", 0.6239, 0.3574, 0.7549], ["O", 0.6047, 0.6282, 0.7212], ["Lu", 0.1952, 0.0412, 0.7487], ["Lu", 0.8756, 0.313, 0.8111], ["O", 0.019, 0.9901, 0.9631], ["O", 0.8285, 0.6652, 0.9591], ["O", 0.1849, 0.7339, 0.8394], ["O", 0.6602, 0.2304, 0.8996], ["O", 0.7396, 0.8917, 0.7159], ["Lu", 0.6655, 0.5186, 0.69], ["Hf", 0.1507, 0.6428, 0.9338], ["Hf", 0.3278, 0.8604, 0.6887], ["O", 0.8831, 0.1686, 0.7777], ["O", 0.3221, 0.672, 0.9592], ["O", 0.4773, 0.8611, 0.7171], ["O", 0.0659, 0.4686, 0.7819], ["O", 0.805, 0.5437, 0.7272], ["Lu", 0.4928, 0.8469, 0.936], ["O", 0.3123, 0.5111, 0.7166], ["Lu", 0.2983, 0.3271, 0.6913], ["O", 0.289, 0.4619, 0.9028], ["Lu", 0.5055, 0.1938, 0.9344], ["Lu", 0.953, 0.0931, 0.9339], ["Lu", 0.0858, 0.3218, 0.8797], ["O", 0.0369, 0.4709, 0.9035], ["O", 0.4976, 0.525, 0.6649], ["O", 0.8864, 0.1633, 0.7159], ["O", 0.6786, 0.3338, 0.9581]]}, "structure_after_r2scan": {"lattice_angstrom": [[9.567, 5.524, 0.0], [-9.567, 5.524, 0.0], [0.0, 0.0, 45.026]], "sites_fractional": [["Ga", 0.9982, 0.5008, 0.624], ["Ga", 0.1708, 0.8351, 0.6207], ["Ga", 0.0063, 0.0041, 0.6216], ["Ga", 0.1653, 0.3383, 0.6238], ["Ga", 0.3366, 0.6717, 0.6231], ["Ga", 0.3365, 0.1721, 0.6236], ["Ga", 0.4999, 0.5055, 0.6242], ["Ga", 0.6717, 0.841, 0.62], ["Ga", 0.5017, 0.0055, 0.6229], ["Ga", 0.6686, 0.3376, 0.6243], ["Ga", 0.8329, 0.6698, 0.6231], ["Ga", 0.8339, 0.1716, 0.6203], ["N", 0.1677, 0.6662, 0.6089], ["N", 0.3349, 0.005, 0.6084], ["N", 0.17, 0.1728, 0.6092], ["N", 0.3343, 0.5044, 0.6093], ["N", 0.5014, 0.8385, 0.6086], ["N", 0.5037, 0.3401, 0.6096], ["N", 0.6675, 0.6703, 0.6087], ["N", 0.8409, 0.0067, 0.6075], ["N", 0.6659, 0.1715, 0.6085], ["N", 0.8334, 0.5035, 0.6093], ["N", 0.002, 0.835, 0.6088], ["N", 0.0011, 0.3377, 0.6081], ["Ga", 0.1666, 0.6656, 0.5655], ["Ga", 0.3339, 0.0014, 0.5653], ["Ga", 0.1677, 0.1682, 0.5657], ["Ga", 0.3336, 0.5005, 0.5659], ["Ga", 0.4994, 0.8339, 0.5653], ["Ga", 0.5009, 0.3346, 0.5661], ["Ga", 0.6664, 0.6661, 0.5654], ["Ga", 0.8348, 0.0012, 0.5646], ["Ga", 0.666, 0.1676, 0.5653], ["Ga", 0.8333, 0.5, 0.5659], ["Ga", 0.9998, 0.8332, 0.5652], ["Ga", 0.001, 0.3345, 0.5653], ["N", 0.0, 0.5, 0.5512], ["N", 0.1667, 0.8333, 0.5512], ["N", 0.0, 0.0, 0.5512], ["N", 0.1667, 0.3333, 0.5512], ["N", 0.3333, 0.6667, 0.5512], ["N", 0.3333, 0.1667, 0.5512], ["N", 0.5, 0.5, 0.5512], ["N", 0.6667, 0.8333, 0.5512], ["N", 0.5, 0.0, 0.5512], ["N", 0.6667, 0.3333, 0.5512], ["N", 0.8333, 0.6667, 0.5512], ["N", 0.8333, 0.1667, 0.5512], ["Ga", 0.0, 0.5, 0.5078], ["Ga", 0.1667, 0.8333, 0.5078], ["Ga", 0.0, 0.0, 0.5078], ["Ga", 0.1667, 0.3333, 0.5078], ["Ga", 0.3333, 0.6667, 0.5078], ["Ga", 0.3333, 0.1667, 0.5078], ["Ga", 0.5, 0.5, 0.5078], ["Ga", 0.6667, 0.8333, 0.5078], ["Ga", 0.5, 0.0, 0.5078], ["Ga", 0.6667, 0.3333, 0.5078], ["Ga", 0.8333, 0.6667, 0.5078], ["Ga", 0.8333, 0.1667, 0.5078], ["N", 0.1667, 0.6667, 0.4936], ["N", 0.3333, 1.0, 0.4936], ["N", 0.1667, 0.1667, 0.4936], ["N", 0.3333, 0.5, 0.4936], ["N", 0.5, 0.8333, 0.4936], ["N", 0.5, 0.3333, 0.4936], ["N", 0.6667, 0.6667, 0.4936], ["N", 0.8333, 1.0, 0.4936], ["N", 0.6667, 0.1667, 0.4936], ["N", 0.8333, 0.5, 0.4936], ["N", 0.0, 0.8333, 0.4936], ["N", 1.0, 0.3333, 0.4936], ["Ga", 0.1667, 0.6667, 0.4501], ["Ga", 0.3333, 1.0, 0.4501], ["Ga", 0.1667, 0.1667, 0.4501], ["Ga", 0.3333, 0.5, 0.4501], ["Ga", 0.5, 0.8333, 0.4501], ["Ga", 0.5, 0.3333, 0.4501], ["Ga", 0.6667, 0.6667, 0.4501], ["Ga", 0.8333, 1.0, 0.4501], ["Ga", 0.6667, 0.1667, 0.4501], ["Ga", 0.8333, 0.5, 0.4501], ["Ga", 0.0, 0.8333, 0.4501], ["Ga", 1.0, 0.3333, 0.4501], ["N", 0.0, 0.5, 0.4359], ["N", 0.1667, 0.8333, 0.4359], ["N", 0.0, 0.0, 0.4359], ["N", 0.1667, 0.3333, 0.4359], ["N", 0.3333, 0.6667, 0.4359], ["N", 0.3333, 0.1667, 0.4359], ["N", 0.5, 0.5, 0.4359], ["N", 0.6667, 0.8333, 0.4359], ["N", 0.5, 0.0, 0.4359], ["N", 0.6667, 0.3333, 0.4359], ["N", 0.8333, 0.6667, 0.4359], ["N", 0.8333, 0.1667, 0.4359], ["Ga", 0.0, 0.5, 0.3924], ["Ga", 0.1667, 0.8333, 0.3924], ["Ga", 0.0, 0.0, 0.3924], ["Ga", 0.1667, 0.3333, 0.3924], ["Ga", 0.3333, 0.6667, 0.3924], ["Ga", 0.3333, 0.1667, 0.3924], ["Ga", 0.5, 0.5, 0.3924], ["Ga", 0.6667, 0.8333, 0.3924], ["Ga", 0.5, 0.0, 0.3924], ["Ga", 0.6667, 0.3333, 0.3924], ["Ga", 0.8333, 0.6667, 0.3924], ["Ga", 0.8333, 0.1667, 0.3924], ["N", 0.1667, 0.6667, 0.3782], ["N", 0.3333, 1.0, 0.3782], ["N", 0.1667, 0.1667, 0.3782], ["N", 0.3333, 0.5, 0.3782], ["N", 0.5, 0.8333, 0.3782], ["N", 0.5, 0.3333, 0.3782], ["N", 0.6667, 0.6667, 0.3782], ["N", 0.8333, 1.0, 0.3782], ["N", 0.6667, 0.1667, 0.3782], ["N", 0.8333, 0.5, 0.3782], ["N", 0.0, 0.8333, 0.3782], ["N", 1.0, 0.3333, 0.3782], ["H", 0.3333, 1.0, 0.3555], ["H", 0.1667, 0.1667, 0.3555], ["H", 0.3333, 0.5, 0.3555], ["H", 0.5, 0.8333, 0.3555], ["H", 0.6667, 0.6667, 0.3555], ["H", 0.6667, 0.1667, 0.3555], ["H", 0.8333, 0.5, 0.3555], ["H", 0.0, 0.8333, 0.3555], ["H", 1.0, 0.3333, 0.3555], ["Ga", 0.9992, 0.496, 0.0014], ["Ga", 0.1659, 0.8262, 0.0005], ["Ga", 0.0026, 0.9955, 0.0029], ["Ga", 0.16, 0.3265, 0.9998], ["Ga", 0.3306, 0.6622, 0.0003], ["Ga", 0.3289, 0.1638, 0.9991], ["Ga", 0.4913, 0.4905, 0.0003], ["Ga", 0.6649, 0.8285, 0.9997], ["Ga", 0.4987, 0.0013, 0.9994], ["Ga", 0.6689, 0.3325, 0.9995], ["Ga", 0.8335, 0.6624, 0.0009], ["Ga", 0.8314, 0.162, 0.0004], ["N", 0.166, 0.6618, 0.0154], ["N", 0.3306, 0.9977, 0.0134], ["N", 0.1675, 0.1655, 0.0154], ["N", 0.3282, 0.4948, 0.0142], ["N", 0.4993, 0.833, 0.0134], ["N", 0.4996, 0.3285, 0.0138], ["N", 0.6624, 0.6599, 0.0136], ["N", 0.8313, 0.9941, 0.0142], ["N", 0.6655, 0.1644, 0.0142], ["N", 0.8325, 0.4968, 0.0147], ["N", 0.9997, 0.8262, 0.0154], ["N", 0.9969, 0.3283, 0.015], ["Ga", 0.1667, 0.6661, 0.058], ["Ga", 0.333, 0.0001, 0.0571], ["Ga", 0.1677, 0.1674, 0.058], ["Ga", 0.3323, 0.4992, 0.0574], ["Ga", 0.4999, 0.8337, 0.0571], ["Ga", 0.5001, 0.3325, 0.0572], ["Ga", 0.666, 0.6658, 0.0573], ["Ga", 0.8327, 0.9993, 0.0576], ["Ga", 0.6665, 0.1666, 0.0574], ["Ga", 0.8331, 0.4994, 0.0578], ["Ga", 0.0002, 0.832, 0.0581], ["Ga", 1.0, 0.3327, 0.0578], ["N", 0.0, 0.5, 0.0719], ["N", 0.1667, 0.8333, 0.0719], ["N", 0.0, 0.0, 0.0719], ["N", 0.1667, 0.3333, 0.0719], ["N", 0.3333, 0.6667, 0.0719], ["N", 0.3333, 0.1667, 0.0719], ["N", 0.5, 0.5, 0.0719], ["N", 0.6667, 0.8333, 0.0719], ["N", 0.5, 0.0, 0.0719], ["N", 0.6667, 0.3333, 0.0719], ["N", 0.8333, 0.6667, 0.0719], ["N", 0.8333, 0.1667, 0.0719], ["Ga", 0.0, 0.5, 0.1154], ["Ga", 0.1667, 0.8333, 0.1154], ["Ga", 0.0, 0.0, 0.1154], ["Ga", 0.1667, 0.3333, 0.1154], ["Ga", 0.3333, 0.6667, 0.1154], ["Ga", 0.3333, 0.1667, 0.1154], ["Ga", 0.5, 0.5, 0.1154], ["Ga", 0.6667, 0.8333, 0.1154], ["Ga", 0.5, 0.0, 0.1154], ["Ga", 0.6667, 0.3333, 0.1154], ["Ga", 0.8333, 0.6667, 0.1154], ["Ga", 0.8333, 0.1667, 0.1154], ["N", 0.1667, 0.6667, 0.1296], ["N", 0.3333, 1.0, 0.1296], ["N", 0.1667, 0.1667, 0.1296], ["N", 0.3333, 0.5, 0.1296], ["N", 0.5, 0.8333, 0.1296], ["N", 0.5, 0.3333, 0.1296], ["N", 0.6667, 0.6667, 0.1296], ["N", 0.8333, 1.0, 0.1296], ["N", 0.6667, 0.1667, 0.1296], ["N", 0.8333, 0.5, 0.1296], ["N", 0.0, 0.8333, 0.1296], ["N", 1.0, 0.3333, 0.1296], ["Ga", 0.1667, 0.6667, 0.173], ["Ga", 0.3333, 1.0, 0.173], ["Ga", 0.1667, 0.1667, 0.173], ["Ga", 0.3333, 0.5, 0.173], ["Ga", 0.5, 0.8333, 0.173], ["Ga", 0.5, 0.3333, 0.173], ["Ga", 0.6667, 0.6667, 0.173], ["Ga", 0.8333, 1.0, 0.173], ["Ga", 0.6667, 0.1667, 0.173], ["Ga", 0.8333, 0.5, 0.173], ["Ga", 0.0, 0.8333, 0.173], ["Ga", 1.0, 0.3333, 0.173], ["N", 0.0, 0.5, 0.1873], ["N", 0.1667, 0.8333, 0.1873], ["N", 0.0, 0.0, 0.1873], ["N", 0.1667, 0.3333, 0.1873], ["N", 0.3333, 0.6667, 0.1873], ["N", 0.3333, 0.1667, 0.1873], ["N", 0.5, 0.5, 0.1873], ["N", 0.6667, 0.8333, 0.1873], ["N", 0.5, 0.0, 0.1873], ["N", 0.6667, 0.3333, 0.1873], ["N", 0.8333, 0.6667, 0.1873], ["N", 0.8333, 0.1667, 0.1873], ["Ga", 0.0, 0.5, 0.2307], ["Ga", 0.1667, 0.8333, 0.2307], ["Ga", 0.0, 0.0, 0.2307], ["Ga", 0.1667, 0.3333, 0.2307], ["Ga", 0.3333, 0.6667, 0.2307], ["Ga", 0.3333, 0.1667, 0.2307], ["Ga", 0.5, 0.5, 0.2307], ["Ga", 0.6667, 0.8333, 0.2307], ["Ga", 0.5, 0.0, 0.2307], ["Ga", 0.6667, 0.3333, 0.2307], ["Ga", 0.8333, 0.6667, 0.2307], ["Ga", 0.8333, 0.1667, 0.2307], ["N", 0.1667, 0.6667, 0.2449], ["N", 0.3333, 1.0, 0.2449], ["N", 0.1667, 0.1667, 0.2449], ["N", 0.3333, 0.5, 0.2449], ["N", 0.5, 0.8333, 0.2449], ["N", 0.5, 0.3333, 0.2449], ["N", 0.6667, 0.6667, 0.2449], ["N", 0.8333, 1.0, 0.2449], ["N", 0.6667, 0.1667, 0.2449], ["N", 0.8333, 0.5, 0.2449], ["N", 0.0, 0.8333, 0.2449], ["N", 1.0, 0.3333, 0.2449], ["H", 0.3333, 1.0, 0.2676], ["H", 0.1667, 0.1667, 0.2676], ["H", 0.3333, 0.5, 0.2676], ["H", 0.5, 0.8333, 0.2676], ["H", 0.6667, 0.6667, 0.2676], ["H", 0.6667, 0.1667, 0.2676], ["H", 0.8333, 0.5, 0.2676], ["H", 0.0, 0.8333, 0.2676], ["H", 1.0, 0.3333, 0.2676], ["O", 0.1689, 0.1813, 0.7276], ["O", 0.4986, 0.0133, 0.9576], ["Lu", 0.0783, 0.3042, 0.7485], ["Lu", 0.0152, 0.8246, 0.6863], ["O", 0.2628, 0.3568, 0.7822], ["Lu", 0.6271, 0.3431, 0.8664], ["O", 0.1459, 0.2982, 0.9594], ["Lu", 0.3863, 0.7899, 0.8634], ["O", 0.2427, 0.3393, 0.8435], ["O", 0.0112, 0.8558, 0.7319], ["O", 0.6322, 0.5488, 0.7754], ["Lu", 0.721, 0.026, 0.7453], ["O", 0.3483, 0.1896, 0.6639], ["O", 0.7511, 0.8778, 0.7746], ["O", 0.3477, 0.6932, 0.6654], ["O", 0.6459, 0.805, 0.9582], ["O", 0.0049, 0.4309, 0.7245], ["O", 0.9877, 0.4859, 0.6644], ["O", 0.426, 0.6423, 0.8415], ["Lu", 0.3602, 0.7935, 0.7554], ["O", 0.6251, 0.6245, 0.8922], ["O", 0.1548, 0.7949, 0.9601], ["O", 0.0445, 0.4233, 0.8423], ["O", 0.3277, 0.0533, 0.8331], ["O", 0.8875, 0.1841, 0.8998], ["Lu", 0.1646, 0.5255, 0.6909], ["O", 0.4658, 0.3241, 0.9011], ["Lu", 0.4358, 0.4982, 0.7544], ["Lu", 0.4354, 0.4786, 0.8693], ["Lu", 0.6496, 0.6327, 0.9389], ["O", 0.8802, 0.8874, 0.9099], ["O", 0.9459, 0.7154, 0.79], ["O", 0.8743, 0.1155, 0.839], ["Lu", 0.9124, 0.0086, 0.8055], ["O", 0.1758, 0.8267, 0.6618], ["O", 0.5459, 0.9372, 0.8356], ["O", 0.4865, 0.01, 0.6638], ["Lu", 0.0017, 0.8221, 0.9359], ["Lu", 0.9827, 0.5711, 0.7571], ["O", 0.1406, 0.179, 0.9066], ["O", 0.8333, 0.6773, 0.6645], ["Lu", 0.7553, 0.5844, 0.8144], ["Lu", 0.2351, 0.4946, 0.8135], ["O", 0.825, 0.1645, 0.6609], ["Lu", 0.4976, 0.1742, 0.693], ["Hf", 0.2985, 0.319, 0.9322], ["O", 0.0079, 0.9952, 0.6642], ["O", 0.6635, 0.2081, 0.726], ["Lu", 0.7395, 0.8222, 0.8764], ["Lu", 0.4952, 0.0714, 0.8076], ["Lu", 0.8534, 0.3209, 0.9324], ["Lu", 0.0205, 0.5816, 0.8679], ["Lu", 0.577, 0.7982, 0.8067], ["Lu", 0.7938, 0.7404, 0.7479], ["Lu", 0.146, 0.8663, 0.8147], ["Lu", 0.5487, 0.7292, 0.6905], ["Lu", 0.8392, 0.3142, 0.6941], ["O", 0.6726, 0.3399, 0.6665], ["Lu", 0.3186, 0.2346, 0.8142], ["O", 0.1658, 0.3533, 0.6644], ["Lu", 0.7141, 0.0988, 0.8693], ["O", 0.0022, 0.4902, 0.9608], ["O", 0.2628, 0.8884, 0.778], ["O", 0.8361, 0.1591, 0.9598], ["O", 0.4045, 0.6521, 0.7792], ["O", 0.3396, 0.1824, 0.9579], ["O", 0.817, 0.5231, 0.8546], ["O", 0.7624, 0.7914, 0.8294], ["O", 0.549, 0.9527, 0.7766], ["O", 0.048, 0.7062, 0.9055], ["O", 0.6756, 0.2225, 0.8345], ["Hf", 0.8612, 0.0272, 0.6827], ["O", 0.1163, 0.0414, 0.7961], ["O", 0.5268, 0.4052, 0.8343], ["O", 0.4713, 0.4765, 0.959], ["O", 0.3242, 0.9997, 0.715], ["O", 0.491, 0.3443, 0.718], ["O", 0.3216, 0.7655, 0.9068], ["O", 0.1995, 0.7081, 0.7196], ["O", 0.8037, 0.422, 0.7858], ["O", 0.6031, 0.8953, 0.8915], ["O", 0.6923, 0.8706, 0.66], ["O", 0.4449, 0.2053, 0.7786], ["Lu", 0.6327, 0.3523, 0.7555], ["O", 0.6047, 0.6261, 0.7215], ["Lu", 0.2024, 0.0298, 0.7497], ["Lu", 0.885, 0.307, 0.8105], ["O", 0.0218, 0.9861, 0.9634], ["O", 0.8308, 0.6636, 0.9595], ["O", 0.1922, 0.7302, 0.8408], ["O", 0.6635, 0.2233, 0.8995], ["O", 0.7631, 0.8901, 0.715], ["Lu", 0.6681, 0.514, 0.6906], ["Hf", 0.1549, 0.6397, 0.934], ["Hf", 0.3357, 0.8561, 0.6893], ["O", 0.897, 0.1651, 0.7774], ["O", 0.3261, 0.6708, 0.9595], ["O", 0.4921, 0.858, 0.7167], ["O", 0.0755, 0.4662, 0.7818], ["O", 0.8084, 0.5419, 0.7277], ["Lu", 0.4972, 0.8458, 0.9362], ["O", 0.2887, 0.4748, 0.7203], ["Lu", 0.2967, 0.3116, 0.6924], ["O", 0.2944, 0.4581, 0.9026], ["Lu", 0.5098, 0.1914, 0.9342], ["Lu", 0.9576, 0.0897, 0.934], ["Lu", 0.0917, 0.3161, 0.8795], ["O", 0.0434, 0.4664, 0.9038], ["O", 0.5024, 0.5246, 0.6654], ["O", 0.8968, 0.165, 0.7154], ["O", 0.6825, 0.331, 0.9582]]}, "definitions": "The barrier for holes is the channel's valence edge less the insulator's, and that for electrons is the insulator's conduction edge less the channel's. By our own rule, the glass's valence edge passes over one filled level for every 20 anions, which in oxides usually puts it 0.2 to 0.7 eV under the highest, and with nitrogen can put it further. Its conduction edge passes over up to as many empty levels that are spread over fewer than ten atoms.", "run_times": ["r²SCAN and HSE06 on the channel's crystal (4 atoms): 11 s on 16 vCPUs (Intel Xeon).", "melt, quench and vibrations of the glass with PET-MAD, 6 runs (102 atoms): 1,011 to 1,503 s each on 4 vCPUs (Intel Xeon).", "r²SCAN relaxation of the glass in the DFT code, 6 runs (102 atoms): 425 to 1,458 s each on 16 vCPUs (Intel Xeon).", "levels of the glass in the DFT code, once with HSE06 and twice with dielectric-dependent PBE0, 6 runs (102 atoms): 861 to 1,681 s each on 16 vCPUs (Intel Xeon).", "melt and quench of the insulator on the channel with PET-MAD, 10 runs (279 atoms): 492 to 1,626 s each on 16 vCPUs (AMD EPYC, Intel Xeon).", "r²SCAN relaxation of the stack in the DFT code, 10 runs (369 atoms): 461 to 1,441 s each on 16 vCPUs (AMD EPYC, Intel Xeon)."]}